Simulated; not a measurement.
{"formula": "Ca2Ti2O5Se2", "space_group": "C2/m", "property": "spin–orbit splittings at the band edges", "method": {"name": "r²SCAN with spin–orbit coupling", "program": "dft", "known_error": "In our tests on 11 semiconductors with no atom heavier than tellurium, r²SCAN's split-off energies were typically 5% under the measured ones (in Carrier and Wei, arXiv:cond-mat/0403409), while its gaps are usually too narrow, and its spin splittings have had only one test against measurement (Sakano et al., arXiv:1205.3005)."}, "notes": ["The bands, and so the gap, were made self-consistent with spin–orbit coupling, with no atom moved.", "The crystal has an inversion, which with time reversal keeps every level twofold, so no band's spins are split.", "Coordinates of k are in the reciprocal axes of the conventional cell."], "caution": "The crystal's structure or ground state is in some doubt; see the notes after the results.", "values": {"r²SCAN_gap_without_the_coupling_eV": 0.35, "r²SCAN_gap_with_the_coupling_eV": 0.3, "valence_top_at": "zone-boundary point k = (0, 0, 0.5)", "conduction_bottom_at": "zone-boundary point k = (1, 0, −0.5)", "valence_spin_splitting_meV": 0, "valence_spin_splitting_coefficient_α_eV_Å": 0, "conduction_spin_splitting_meV": 0, "conduction_spin_splitting_coefficient_α_eV_Å": 0}, "structure": {"cell": {"a": 5.333, "b": 5.327, "c": 12.468, "beta": 92.86}, "sites": [["Ca", "4i", 0.455, 0, 0.6976], ["Ti", "4i", 0.0169, 0, 0.1439], ["O", "2a", 0, 0, 0], ["O", "8j", 0.2283, 0.2518, 0.8133], ["Se", "4i", 0.0652, 0, 0.4119]], "relaxed_in": "r²SCAN", "starting_structure": "a calculated one from the Alexandria database"}, "ground_state": {"method": "r²SCAN", "program": "dft", "energy_above_hull_meV_per_atom": 102, "magnetic_order": "none"}, "notes_on_the_results": {"notes": ["Without the coupling, neither edge is a threefold level that lies clear of the other bands, so no split-off energy is given.", "The remaining notes are on the crystal's structure and ground state.", "In r²SCAN, a gap as narrow as this crystal's is often half the real one, or less."]}, "run_times": {"this_property": ["r²SCAN+SOC single point with band energies (11 atoms, 98 k-points, with a search for the band edges over many further k-points): 13 s on 16 vCPUs (AMD EPYC)."]}}